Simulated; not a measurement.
{"formula": "GeTe", "space_group": "Cmcm", "property": "one free layer's structure and bands, and the energy to peel it off the crystal", "method": {"name": "r²SCAN+rVV10, with HSE06 for the gap that is marked so", "program": "dft", "known_error": "In our tests its exfoliation energies lay within the wide scatter of measurements for three crystals and 35% under the one measurement for a fourth, the gaps of 11 monolayers were on average a fifth narrower than tunnelling spectra give on a substrate (which itself narrows them), and the ionisation energies of three dichalcogenides were within 0.15 eV of the usual values on a substrate, so that with the narrow gaps their affinities came out 0.4 to 0.6 eV too large, while wide-gap BN's ionisation energy was 1.5 eV too small. Those tests were all without HSE06."}, "notes": ["The layer's other figures leave out spin–orbit coupling.", "The shortest contact between the crystal's layers is Te–Te.", "The layer was relaxed with about 14 Å of vacuum between its images, keeping its symmetry, and wasn't tested for distortions or unstable vibrations. Its cell is converged to about 0.3% by its stress, with any steps made between relaxations in fixed cells.", "The space group and the ground state are the bulk crystal's, as are the sizes of the errors in the later notes, though their warnings about the method hold for the layer too."], "caution": "Some of these results are doubtful; see the notes after them.", "structure": {"free_layer": {"layer_group_in_its_standard_setting": "p4/nmm", "cell": {"a": 4.227, "b": 4.227, "gamma": 90.0}, "columns": ["element", "x", "y", "height_Å"], "atoms": [["Ge", 0.5, 0.5, -1.167], ["Ge", 0.0, 0.0, 1.167], ["Te", 0.0, 0.0, -1.522], ["Te", 0.5, 0.5, 1.522]], "relaxed_in": "r²SCAN+rVV10"}, "bulk_crystal": {"cell": {"a": 4.216, "b": 12.279, "c": 4.269}, "sites": [["Ge", "4c", 0, 0.1479, 0.25], ["Te", "4c", 0, 0.3675, 0.25]], "relaxed_in": "r²SCAN+rVV10", "starting_structure": "a calculated one from the Open Quantum Materials Database"}}, "values": {"exfoliation_energy_meV_per_Å2": 24.3, "exfoliation_energy_meV_per_atom": 109, "exfoliation_energy_from_a_better_stacking_meV_per_Å2": 29.2, "layer_band_gap_eV": 0.5, "layer_gap_is_direct": null, "layer_least_direct_gap_eV": 0.57, "layer_least_direct_gap_at": "a point 0.8 of the way from Γ to X", "layer_band_gap_hse06_eV": 0.81, "layer_band_gap_with_spin_orbit_eV": 0.45, "layer_ionisation_energy_eV": 4.16, "layer_electron_affinity_eV": 3.66, "layer_magnetic_order": "none", "layer_thickness_between_outermost_nuclei_Å": 3.04, "layer_strain_when_freed_percent": {"least": -1.0, "greatest": 0.3}, "layer_spacing_in_the_crystal_Å": 6.14, "shortest_contact_between_layers_Å": 3.89}, "ground_state": {"method": "r²SCAN+rVV10", "program": "dft", "energy_above_hull_meV_per_atom": 83, "magnetic_order": "none"}, "notes_on_the_results": {"notes": ["By an estimate from runs of rigid layers, the crystal would gain 4.9 meV/Å² by sliding its layers to another stacking.", "The layer's gap comes out indirect, with its valence top at a point 0.8 of the way from Γ to X and its conduction bottom at a point 0.9 of the way from Γ to X, but by under 0.1 eV, too little for the method to settle.", "In HSE06, by the DFT code, at the same positions and without spin–orbit coupling, the layer's gap is 0.81 eV, direct or nearly so. The crystal's gap in HSE06 is 0.50 eV.", "In the DFT code's r²SCAN+rVV10, the layer's gap is 0.45 eV with spin–orbit coupling and 0.50 eV without.", "The remaining notes are on the crystal's structure and ground state.", "The crystal lies 83 meV per atom above another structure of this formula, one from Alexandria in space group R-3m.", "Another structure of this formula, one from the Materials Project in space group R3m, lies 58 meV per atom below the crystal.", "In r²SCAN+rVV10, a gap as narrow as this crystal's is often half the real one, or less."]}, "run_times": {"this_property": ["r²SCAN+rVV10 single point, 25 runs (4 atoms): from 7 s (64 k-points, cell with vacuum) to 16 s (384 k-points) on 4 vCPUs (AMD EPYC), summing to 5.4 min.", "r²SCAN+rVV10 relaxation in a fixed cell, 4 runs (4 atoms, 64 k-points, cell with vacuum): from 14 s to 16 s (both of those: 4 steps) on 4 vCPUs (AMD EPYC), summing to 61 s.", "r²SCAN+rVV10 single point with band energies, 6 runs (4 atoms, 64 k-points, cell with vacuum): from 13 s (bands at 40 k-points) to 19 s (bands at 47 k-points) on 4 vCPUs (AMD EPYC), summing to 90 s.", "HSE06 single point with band energies, 5 runs (4 atoms): from 15 s (50 k-points, bands at 4 k-points) to 17 s (189 k-points, bands at 9 k-points) on 16 vCPUs (AMD EPYC), summing to 79 s.", "r²SCAN+rVV10+SOC single point with band energies (4 atoms, 36 k-points, bands at 15 k-points): 16 s on 4 vCPUs (AMD EPYC).", "Together these used 54 vCPU-minutes."]}}